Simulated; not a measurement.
{"formula": "BaI2", "space_group": "Pnma", "property": "relaxed structure and ground state", "method": {"name": "optB88-vdW", "program": "VASP 6.6.1", "in_general": "The crystal is relaxed with density functional theory in VASP, a plane-wave PAW code, using optB88-vdW, a nonlocal van der Waals functional, with spin. DFT starts from a learned potential's guess (PET-MAD or PET-OMat) where that lies near the starting structure, and from the starting structure too where the guess goes far. A few collinear magnetic orders are tried wherever a moment survives, and the relaxation keeps the starting symmetry unless such an order lowers it. All this is at 0 K, for perfectly ordered crystals, without zero-point energy, spin–orbit coupling or a Hubbard U. VASP gives the energies, forces and stresses, and our own optimiser moves the atoms and the cell, with the stress corrected for the finite cutoff.", "caveats": ["Spin–orbit coupling, which is left out, may narrow this gap. In our tests on 207 iodides, pooled over methods from PBE and r²SCAN to hybrids and G₀W₀, it took 0.2 eV off the gap in the median, and up to 0.5."]}, "values": {"volume_Å3_per_atom": 42.02, "density_g_per_cm3": 5.15, "formation_energy_eV_per_atom": -1.918, "band_gap_eV": 3.28, "least_direct_gap_eV": 3.28, "magnetic_order": "none"}, "structure": {"cell": {"a": 8.894, "b": 5.289, "c": 10.719}, "sites": [["Ba", "4c", 0.2484, 0.25, 0.1202], ["I", "4c", 0.0268, 0.25, 0.8317], ["I", "4c", 0.1438, 0.25, 0.4302]], "relaxed_in": "optB88-vdW", "starting_structure": "a measured one from the Crystallography Open Database", "before_relaxation": {"space_group": "Pnma", "cell": {"a": 8.922, "b": 5.304, "c": 10.695}, "sites": [["Ba", "4c", 0.2366, 0.25, 0.1215], ["I", "4c", 0.029, 0.25, 0.8387], ["I", "4c", 0.1393, 0.25, 0.4265]]}}, "measured": ["Measured at an unlisted temperature: a = 8.922 Å, b = 5.304 Å and c = 10.695 Å (Brackett et al., Journal of Physical Chemistry 67, 2132, 1963; COD 1527184). The relaxed volume is 0.4% smaller. In the measured cell, the relaxed fractional coordinates put every atom within 0.11 Å of its measured place."], "notes_on_the_results": {"notes": ["Relaxed BaI₂: space group Pnma, 12 atoms in the primitive cell, 42.02 Å³ per atom, 5.15 g/cm³", "Neighbours: Ba has 9 I at 3.45 to 4.02 Å. I1 has 5 Ba (2 at 3.64, 1 at 3.67 and 2 at 4.02 Å). I2 has 4 Ba (1 at 3.45, 2 at 3.47 and 1 at 3.56 Å).", "Formation energy: −1.918 eV per atom, from bcc Ba (space group Im-3m) and solid I₂ (space group Cmce).", "Magnetism: no moments survive from a start with parallel spins.", "Band gap (optB88-vdW): 3.28 eV, direct, at Γ. Spin–orbit coupling, which is left out, may narrow this gap. In our tests on 207 iodides, pooled over methods from PBE and r²SCAN to hybrids and G₀W₀, it took 0.2 eV off the gap in the median, and up to 0.5."]}, "run_times": {"this_calculation": ["VASP, optB88-vdW single point (12 atoms, 8 k-points, spin-polarised, light settings): 59 s on 16 vCPUs (AMD EPYC).", "The learned potential PET-OMat, finite-difference Hessian to precondition DFT's relaxation, 2 runs (12 atoms): 10 to 13 s each on 4 vCPUs (AMD EPYC).", "VASP, optB88-vdW relaxation, 2 runs (12 atoms): 4.0 min (8 k-points, 4 steps) and 4.4 min (54 k-points, 3 steps) on 16 vCPUs.", "VASP, optB88-vdW single point with band energies (12 atoms, 24 k-points, bands at 72 k-points): 2.8 min on 16 vCPUs (AMD EPYC).", "Together these used 3.3 vCPU-hours."]}}